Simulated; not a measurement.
{"formula": "Na3SbS4", "space_group": "P-42_1c", "property": "relaxed structure and ground state", "method": {"name": "r²SCAN", "program": "dft", "spin_orbit_shift_from": {"band gap": "r²SCAN+SOC", "formation energy": "r²SCAN+SOC"}, "in_general": "The crystal is relaxed with density functional theory in a plane-wave PAW code, using r²SCAN, a meta-GGA functional, with spin. DFT starts from a learned potential's guess (PET-MAD or PET-OMat) where that lies near the starting structure, and from the starting structure too where the guess goes far. A few collinear magnetic orders are tried wherever a moment survives, and the relaxation keeps the starting symmetry unless such an order lowers it. All this is at 0 K, for perfectly ordered crystals, without zero-point energy, spin–orbit coupling, a Hubbard U or long-range dispersion forces."}, "structure": {"cell": {"a": 7.133, "c": 7.34}, "sites": [["Na", "2a", 0, 0, 0], ["Na", "4d", 0, 0.5, 0.0783], ["Sb", "2b", 0, 0, 0.5], ["S", "8e", 0.1702, 0.2104, 0.3191]], "relaxed_in": "r²SCAN", "starting_structure": "a measured one from the Crystallography Open Database", "before_relaxation": {"space_group": "P-42_1c", "cell": {"a": 7.165, "c": 7.29}, "sites": [["Na", "2a", 0, 0, 0], ["Na", "4d", 0, 0.5, 0.0601], ["Sb", "2b", 0, 0, 0.5], ["S", "8e", 0.1724, 0.2056, 0.3171]]}}, "values": {"volume_Å3_per_atom": 23.34, "density_g_per_cm3": 2.84, "formation_energy_eV_per_atom": -0.941, "cohesive_energy_eV_per_atom": 3.14, "band_gap_eV": 2.43, "least_direct_gap_eV": 2.43, "formation_energy_with_spin_orbit_eV_per_atom": -0.938, "band_gap_with_spin_orbit_eV": 2.42, "magnetic_order": "none"}, "measured": ["Measured at an unlisted temperature: a = 7.165 Å and c = 7.290 Å (Gamo et al., ACS Applied Energy Materials, 2021; COD 4518779). The relaxed volume is 0.2% smaller. In the measured cell, the relaxed fractional coordinates put every atom within 0.14 Å of its measured place."], "notes_on_the_results": {"notes": ["Relaxed Na₃SbS₄: space group P-42_1c, 16 atoms in the primitive cell, 23.34 Å³ per atom, 2.84 g/cm³", "Neighbours: Na1 has 8 S (4 at 3.03 and 4 at 3.40 Å) [NaS₈ triangular dodecahedron]. Na2 has 6 S (2 at 2.89, 2 at 2.98 and 2 at 3.06 Å). Sb has 4 S at 2.34 Å [SbS₄ tetrahedron]. S has 1 Sb at 2.34 Å and 5 Na at 2.89 to 3.40 Å. The shortest Na–Na distance is 3.61 Å and Na–Sb 3.61 Å.", "Formation energy: −0.941 eV per atom, from bcc Na (space group Im-3m), rhombohedral Sb (space group R-3m) and orthorhombic S₈ (space group Fddd).", "Magnetism: no moments survive from a start with parallel spins.", "Band gap (r²SCAN): 2.43 eV, direct, at Γ.", "Band gap in r²SCAN, with spin–orbit coupling: 2.42 eV, against 2.43 eV without it. With it the gap is direct, or nearly so.", "In r²SCAN the coupling raises the formation energy by 0.003 eV per atom, to −0.938."]}, "run_times": {"this_calculation": ["r²SCAN single point, 3 runs (16 atoms): from 8 s (3×3×3 k-mesh) to 15 s (96 k-points) on 4 vCPUs (AMD EPYC), summing to 37 s.", "r²SCAN relaxation (16 atoms, 36 k-points, 5 steps): 73 s on 4 vCPUs (AMD EPYC 7R43).", "r²SCAN single point with band energies, 2 runs (16 atoms, 36 k-points): 10 s (bands at 3 k-points) and 13 s (bands at 24 k-points) on 4 vCPUs (AMD EPYC).", "r²SCAN+SOC single point with band energies (16 atoms, 3×3×3 k-mesh, bands at 10 k-points): 16 s on 16 vCPUs (Intel Xeon).", "Together these used 13 vCPU-minutes."]}}